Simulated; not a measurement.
{"formula": "Hf4Ga3Al", "space_group": "Pmm2", "property": "electric field gradients and quadrupole couplings", "method": {"name": "r²SCAN", "program": "dft", "known_error": "In our tests on 74 crystals, 83 quadrupole couplings of various elements lay typically 10% from the measured ones, and within 25% four times in five, though small ones can be far off."}, "notes": ["The gradients are for atoms at rest. Vzz is the tensor's principal value of largest size. A coupling is the size of eQVzz/h, for the isotope's tabulated quadrupole moment Q (Stone, IAEA, INDC(NDS)-0833, 2021). A site's number counts its element's sites in the structure's order.", "Spin–orbit coupling is left out, which can move the gradients at and beside Hf. In our tests it moved some heavy elements' by next to nothing, and Bi's in Bi₂Se₃ by over half."], "caution": "Some of these results are doubtful; see the notes after them.", "values": {"sites": {"Hf1": {"Vzz_1e21_V_per_m2": 4.47, "asymmetry": 0.57, "isotope": "177Hf", "quadrupole_coupling_size_MHz": 364, "highest_NQR_line_MHz": 75.3}, "Hf2": {"Vzz_1e21_V_per_m2": -5.06, "asymmetry": 0.69, "isotope": "177Hf", "quadrupole_coupling_size_MHz": 413, "highest_NQR_line_MHz": 84.0}, "Hf3": {"Vzz_1e21_V_per_m2": -6.41, "asymmetry": 0.21, "isotope": "177Hf", "quadrupole_coupling_size_MHz": 522, "highest_NQR_line_MHz": 111}, "Hf4": {"Vzz_1e21_V_per_m2": -6.13, "asymmetry": 0.62, "isotope": "177Hf", "quadrupole_coupling_size_MHz": 500, "highest_NQR_line_MHz": 103}, "Ga1": {"Vzz_1e21_V_per_m2": -2.66, "asymmetry": 0.8, "isotope": "69Ga", "quadrupole_coupling_size_MHz": 11.0, "highest_NQR_line_MHz": 6.07}, "Ga2": {"Vzz_1e21_V_per_m2": -1.09, "asymmetry": 0.17, "isotope": "69Ga", "quadrupole_coupling_size_MHz": 4.53, "highest_NQR_line_MHz": 2.27}, "Ga3": {"Vzz_1e21_V_per_m2": -2.21, "asymmetry": 0.88, "isotope": "69Ga", "quadrupole_coupling_size_MHz": 9.14, "highest_NQR_line_MHz": 5.13}, "Al": {"Vzz_1e21_V_per_m2": 0.85, "asymmetry": 0.31, "Vzz_axis": "along a", "isotope": "27Al", "quadrupole_coupling_size_MHz": 3.02, "highest_NQR_line_MHz": 0.889}}}, "structure": {"cell": {"a": 3.793, "b": 3.893, "c": 10.103}, "sites": [["Hf", "1a", 0, 0, 0], ["Hf", "1b", 0, 0.5, 0.4977], ["Hf", "1c", 0.5, 0, 0.7098], ["Hf", "1d", 0.5, 0.5, 0.2112], ["Ga", "1a", 0, 0, 0.2747], ["Ga", "1b", 0, 0.5, 0.7721], ["Ga", "1c", 0.5, 0, 0.4363], ["Al", "1d", 0.5, 0.5, 0.9329]], "relaxed_in": "r²SCAN", "starting_structure": "a calculated one from the Alexandria database"}, "ground_state": {"method": "r²SCAN", "program": "dft", "energy_above_hull_meV_per_atom": 22, "magnetic_order": "none"}, "notes_on_the_results": {"notes": ["By Löwdin's projections, Al's p orbital along the axis of Vzz holds 0.75 electrons, and the two across it 0.86 each on average. These counts move charge from anions to cations, so they compare only between sites with like neighbours, and to about 0.03 electron. In our tests an imbalance of under 0.2 electron followed the gradient poorly.", "At Hf1, Hf2, Hf3, Hf4, Ga1, Ga2 and Ga3, a coarser mesh of k-points may change the gradient by up to a quarter, or by 0.04 × 10²¹ V/m² where it is small.", "Where the asymmetry is near 1, Vzz's sign and axis say little."]}, "run_times": {"this_property": ["r²SCAN single point with electric field gradients, 2 runs (8 atoms): 30 s (1,300 k-points) and 72 s (2,700 k-points) on 16 vCPUs (AMD EPYC).", "r²SCAN single point (8 atoms, 616 k-points): 74 s on 4 vCPUs (AMD EPYC).", "Together these used 32 vCPU-minutes."]}}